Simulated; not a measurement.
{"step": "MoO(C2H5)F3* → MoOF3* + C2H5*", "face": "Mo(110)", "about": "Part of a network of reactions for the thermal atomic layer deposition of Mo on itself. The slab was cut from the crystal at rev-vdW-DF2's lattice (a = 3.149 Å), and is 6.7 Å thick, with its lowest 50% of atoms held. In rev-vdW-DF2's tests of this slab with Cl, CO and an adatom, a finer k-mesh than the energies' moved an energy of adsorption by up to 0.03 eV (1.5%), a wider cell (where the site was the same) by 0.02 eV (0.8%), and more held layers by 0.02 eV (0.9%), where the percentages are of those energies' mean size. ", "method": "Plane-wave PAW DFT in our DFT code. rev-vdW-DF2 made the structures and vibrations, from starts that learned potentials proposed, and r²SCAN+rVV10, optB88-vdW and RPBE are single points on those structures. optB88-vdW is close kin to rev-vdW-DF2, so their agreement shows little, and RPBE has no dispersion, so it binds large fragments too weakly. A star marks what is adsorbed. Each fragment is alone in its cell on a clean face, where a film that grows is crowded and rough. Energies are electronic, with no zero-point energy unless they say so. The slab is Mo64, with its lowest 32 atoms held, in a cell of 1.12 nm² by 25 Å, with a dipole correction. Its k-mesh is 2×2 shifted for structures and 3×3 for energies, which are extrapolated from a Gaussian smearing of 0.2 eV. Each energy had a search for lower electronic states. rev-vdW-DF2's also tested for a magnet, and the other methods have spin only where it found one. Wavenumbers are with the slab held still, so by the reduced mass the stretch of a bond to one of its atoms is too low, by up to about half where that atom is much the lighter. Reactants and products are each at their lowest found, and apart, from runs that aren't among those timed here. Atoms count as bonded within 1.22 times the sum of their covalent radii plus 0.1 Å, and hollows of different stacking aren't told apart.", "search": "The learned potential PET-MAD began 18 scans and 40 guesses with the bonds half made, and refined the lowest, which it also tried at 24 other places. Another learned potential climbed from 32 copies of the lowest tops. DFT tried 4 of the lowest paths, and a lower one may exist. Moves between sites and conformers are taken to be faster than the step. One calculator jumped between all these structures, which is the likely cause of any warning on its trajectory's energy.", "known_errors": ["Against 15 barriers of small molecules on Ru, Rh, Ir and NiAl, derived from measurements (three are those of functionals that match molecular beams, one of them RPBE), the mean absolute error was 0.41 eV (46% of the mean size) in rev-vdW-DF2, 0.50 (55%) in r²SCAN+rVV10, 0.35 (39%) in optB88-vdW and 0.16 (18%) in RPBE. On average rev-vdW-DF2 put the 7 from the gas 0.56 eV (77%) too low, the 5 splittings on the surface 0.29 eV (31%) too low and the 3 recombinations 0.28 eV (22%) too high. In rev-vdW-DF2, 29 differences between them of over 0.2 eV (0.87 on average) were 58% off, and 86% had the right sign. So rev-vdW-DF2 missed our pass mark (0.2 eV and 25%, with differences under 50% off and 85% right in sign). RPBE met it. Trends between faces are barely tested. No measured case had a halogen, a precursor or a large ligand, or was on Mo or a silicide.", "In all 26 whole reactions that were checked against tabulated enthalpies (of metal halides, carbonyls and RuO₄), all four methods put the way from the gaseous precursor to the film too far uphill, by a mean 1.6 to 1.9 eV a molecule (47% to 57% of the mean size). Their spread doesn't show this error, and how it's shared among the steps is unknown.", "A random 162 steps were searched again on PET-MAD alone, about three times as hard and from another seed. In rev-vdW-DF2 its top was over 0.1 eV lower (about 14% of a typical barrier) in 24, and that much higher in 11. Only 10 of the lower ones were converged saddles that lead to the products, and those were at most 0.5 eV lower.", "As a test of the program alone, VASP made r²SCAN+rVV10 single points on the same structures for 1099 steps of smaller fragments without spin. Its barriers differed from our DFT code's by a mean 0.004 eV (0.6% of their mean size), and by at most 0.03."], "outcome": "The top is a saddle that was converged on DFT's forces, with a negative curvature along its mode. DFT relaxations from its two sides gave the structures before and after it. Those could stop at 0.05 eV/Å, so either may be a shelf and no true minimum.", "top_above_the_reactants_eV": {"rev-vdW-DF2": 0.48, "r²SCAN+rVV10": 0.52, "optB88-vdW": 0.47, "RPBE": 0.52, "range": "0.05 eV, 10% of their mean size (0.05 eV without RPBE)"}, "reaction_energy_eV": {"rev-vdW-DF2": -0.64, "r²SCAN+rVV10": -0.63, "optB88-vdW": -0.56, "RPBE": -0.77, "range": "0.21 eV, 32% of their mean size (0.08 eV without RPBE)", "signs": "agree"}, "rates": {"about": "By transition-state theory, at kT/h over the highest in free energy of the top and the two sides, with no tunnelling, diffusion or count of equivalent paths. Where two fragments meet, a constant is per site, and is to be multiplied by both coverages. The adsorbate's atoms vibrate harmonically on a rigid slab, with imaginary modes and those under 50 cm⁻¹ raised to that, which understates the entropy of what is loosely bound.", "°C": [200, 300, 400], "forward": {"rev-vdW-DF2_zero_point_change_to_the_top_eV": -0.04, "rev-vdW-DF2_prefactor_over_the_top_at_300_°C_per_s": "9.6e+12", "log10_rate_constant_per_s": {"rev-vdW-DF2": [8.3, 9.1, 9.7], "r²SCAN+rVV10": [7.9, 8.8, 9.5], "optB88-vdW": [8.3, 9.2, 9.8], "RPBE": [7.8, 8.7, 9.4], "range": [0.5, 0.5, 0.4], "range_without_RPBE": [0.4, 0.4, 0.3]}}, "backward": {"rev-vdW-DF2_zero_point_change_to_the_top_eV": 0.0, "rev-vdW-DF2_prefactor_over_the_top_at_300_°C_per_s": "8.0e+12", "log10_rate_constant_per_s": {"rev-vdW-DF2": [1.0, 3.1, 4.6], "r²SCAN+rVV10": [0.7, 2.9, 4.4], "optB88-vdW": [1.9, 3.9, 5.2], "RPBE": [-0.9, 1.5, 3.2], "range": [2.8, 2.4, 2.0], "range_without_RPBE": [1.2, 1.0, 0.8]}}}, "in_rev-vdW-DF2": {"apart": {"MoO(C2H5)F3*": "Mo to 4 Mo; C to 1 Mo; H to 1 Mo; F to 1 Mo (×2); O to 3 Mo", "MoOF3*": "Mo to 4 Mo; F to 1 Mo (×2); O to 1 Mo", "C2H5*": "C to 3 Mo; H to 1 Mo (×3); C to 1 Mo"}, "along_the_path": {"before": {"eV_against_the_top_on_the_structures_mesh": -0.46, "parting_Mo1–C2_Å": 2.19, "bonded": "Mo to 4 Mo; C to 1 Mo; H to 1 Mo; F to 1 Mo (×2); O to 3 Mo"}, "top": {"eV_against_the_top_on_the_structures_mesh": 0.0, "parting_Mo1–C2_Å": 2.82, "bonded": "Mo to 4 Mo; C to 1 Mo; F to 1 Mo (×2); O to 3 Mo"}, "after": {"eV_against_the_top_on_the_structures_mesh": -0.74, "parting_Mo1–C2_Å": 4.18, "bonded": "Mo to 4 Mo; C to 3 Mo; H to 1 Mo (×2); C to 1 Mo; F to 1 Mo (×2); O to 3 Mo"}}, "at_the_top": {"bonds_to_the_slab_Å": {"Mo1–Mo(s)": [2.48, 2.84, 2.85, 3.06], "C2–Mo(s)": [2.26], "F10–Mo(s)": [2.14], "F11–Mo(s)": [2.15], "O12–Mo(s)": [2.07, 2.09, 2.19]}, "own_bonds_Å": {"C2–C5": 1.52, "Mo1–F9": 1.91, "Mo1–F10": 2.08, "Mo1–F11": 2.02, "Mo1–O12": 2.06}, "bader_charge_e": -1.91, "bader_charges_e": {"Mo1": 1.52, "C2": -0.28, "C5": 0.01, "F9": -0.62, "F10": -0.68, "F11": -0.68, "O12": -1.08}, "work_function_eV": {"clean": 4.84, "with_it": 4.96}, "d_band_centre_of_the_bonded_atoms_when_clean_eV": -0.21, "largest_move_of_a_slab_atom_Å": 0.24, "wavenumbers_cm-1": "97i 51 81 96 115 146 166 182 189 219 229 273 308 319 356 367 399 446 469 486 503 591 852 938 1003 1146 1203 1309 1328 1381 1464 2587 2614 2899 2907 2955", "structure_Å": "Mo1 0.00 0.00 2.09; C2 1.85 -2.10 2.40; H3 2.87 -1.72 2.61; H4 1.25 -1.49 3.14; C5 1.71 -3.55 2.82; H6 2.03 -3.73 3.86; H7 2.39 -4.25 2.24; H8 0.68 -3.93 2.71; F9 0.53 1.16 3.51; F10 -1.88 0.84 2.30; F11 -1.18 -1.63 2.20; O12 1.90 0.34 1.35; Mo(s) -1.23 -1.58 0.06; Mo(s) -2.14 1.07 0.18; Mo(s) 1.53 -1.51 0.24; Mo(s) 0.56 1.14 -0.04; Mo(s) 3.36 1.02 0.06"}}, "run_times": ["a search for a fragment's poses with the learned potential PET-MAD (76 atoms): 891 s on 16 vCPUs (Intel Xeon).", "a search for a step's saddles with the learned potential PET-MAD (76 atoms): 2,317 s on 16 vCPUs (Intel Xeon).", "rev-vdW-DF2 search for a saddle and its ends in our DFT code, with the learned potential PET-MAD choosing the steps, 2 runs (76 atoms): 663 to 3,186 s each on 16 vCPUs (AMD EPYC, Intel Xeon).", "rev-vdW-DF2 relaxation of a slab in our DFT code (64 atoms): 29 s on 16 vCPUs (AMD EPYC).", "rev-vdW-DF2 single point on a slab in our DFT code, with a search for lower electronic states, 3 runs (64 to 76 atoms): 20 to 1,555 s each on 16 vCPUs (AMD EPYC, Intel Xeon).", "r²SCAN+rVV10 single point on a slab in our DFT code, with a search for lower electronic states, 2 runs (64 to 76 atoms): 166 to 342 s each on 16 vCPUs (AMD EPYC, Intel Xeon).", "optB88-vdW single point on a slab in our DFT code, with a search for lower electronic states, 2 runs (64 to 76 atoms): 41 to 129 s each on 16 vCPUs (AMD EPYC).", "RPBE single point on a slab in our DFT code, with a search for lower electronic states, 2 runs (64 to 76 atoms): 45 to 102 s each on 16 vCPUs (AMD EPYC, Intel Xeon).", "searches for saddles and their ends with a learned potential, and not DFT (76 atoms): 22 s on one shared H100.", "rev-vdW-DF2 force constants of an adsorbate by finite differences in our DFT code, 2 runs (76 atoms): 501 to 1,280 s each on 16 vCPUs (AMD EPYC, Intel Xeon)."]}